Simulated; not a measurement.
{"formula": "NaFeBr3", "space_group": "Ama2", "property": "magnetic ground state among collinear orders", "method": {"name": "r²SCAN+U+rVV10 (U = 2.5 eV on Fe)", "program": "dft", "known_error": "On oxides and halides with a U in our tests, it told rightly whether a magnet has a net moment or is an antiferromagnet in 158 of 184, missed measured ordered moments by 0.3 μB on average, and gave an order to 10 of 11 that really have none. Its competing phases and elements may have used any of our builds. Put on one zero, their energies agreed within 0.13 meV per atom in nine of ten, but about one magnetic run in fifty ended in another state."}, "notes": ["The moments are spins alone, and a site's is that within a sphere whose radius is about 0.4 of its atom's shortest bond.", "A label such as Br2 counts that element's sites, in the structure's order.", "In our tests on five chlorides and bromides, the gap in r²SCAN with a U was up to 1.5 eV too narrow."], "caution": "Some of these results are doubtful; see the notes after them.", "values": {"magnetic_order": "antiferromagnetic", "kind_of_order_is_decided_in_this_method": true, "net_moment_μB_per_formula_unit": 0.0, "site_moments_μB": {"Fe": [3.53, -3.53], "Br2": [0.03, -0.03], "Br3": [0.04, -0.04]}, "list_of_orders": [{"order": "the ground state's order (spins opposed in all of the Fe–Fe pairs at 4.14 Å, half at 5.66 Å, half at 6.72 Å and none at 6.83 Å)", "energy_meV_per_magnetic_atom": -2.1}, {"order": "spins opposed in all of the Fe–Fe pairs at 4.14 Å, half at 5.66 Å, half at 6.72 Å and all at 6.83 Å", "energy_meV_per_magnetic_atom": -1.6}, {"order": "spins opposed in none of the Fe–Fe pairs at 4.14 Å, all at 5.66 Å, half at 6.72 Å and all at 6.83 Å", "energy_meV_per_magnetic_atom": -0.8}, {"order": "spins opposed in none of the Fe–Fe pairs at 4.14 Å, all at 5.66 Å, all at 6.72 Å and none at 6.83 Å", "energy_meV_per_magnetic_atom": -0.7}, {"order": "parallel spins", "energy_meV_per_magnetic_atom": 0}]}, "structure": {"cell": {"a": 4.141, "b": 21.344, "c": 6.817}, "sites": [["Na", "4b", 0.25, 0.1673, 0], ["Fe", "4b", 0.25, 0.3772, 0.0493], ["Br", "4b", 0.25, 0.0715, 0.686], ["Br", "4b", 0.25, 0.2783, 0.2387], ["Br", "4b", 0.25, 0.4003, 0.7035]], "relaxed_in": "r²SCAN+U+rVV10 (U = 2.5 eV on Fe)", "starting_structure": "a calculated one from the Alexandria database"}, "ground_state": {"method": "r²SCAN+U+rVV10", "program": "dft", "energy_above_hull_meV_per_atom": 69}, "notes_on_the_results": {"notes": ["By their coarse meshes of k-points, the list's energies can be several meV off.", "Spins are opposed in all of the Fe–Fe pairs at 4.14 Å and in half at 5.64 Å. The spins form (100) layers 2.1 Å apart, two up and two down.", "This is the lowest state found from 14 collinear starts. The list's distances and energies, per Fe, are from rougher runs with fewer k-points, on the structure relaxed from parallel spins. With the two compared states relaxed and with the full k-points, this state lies 2.3 meV per Fe below parallel spins. The list leaves out further states, from −0.5 up.", "The electrons with a U may settle in several states, and this is the lowest that a search found in this cell."]}}